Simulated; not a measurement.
{"molecule": "WClBr", "what": "How bromochlorotungsten ionises, takes up an electron and breaks into ions, in the gas", "formula": "BrClW", "about": "Each species is calculated as one molecule in vacuum, in its lowest form found. Molecules are chosen to fill series, and some have never been made.", "series": ["The ions of MClBr, in the gas", "The ions of WClX, in the gas", "The ions of WClₙBr, in the gas", "The ions of WCl₂₋ₙBrₙ, in the gas", "The ions of WClBrₙ, in the gas", "Ions by the loss of Cl from MClBr, in the gas", "Ions by the loss of Cl from WClX, in the gas", "Ions by the loss of Cl from WClₙBr, in the gas", "Ions by the loss of Cl from WClBrₙ, in the gas", "Ions by the loss of Br from MClBr, in the gas", "Ions by the loss of X from WClX, in the gas", "Ions by the loss of Br from WClₙBr, in the gas", "Ions by the loss of Br from WClBrₙ, in the gas"], "method": {"program": "PySCF 2.15.1, with density fitting. Our own code converges most of its orbitals, by direct minimisation, moves the atoms, and does some of its sums in a faster order.", "structures": "Relaxed in ωB97X-D3(BJ) and def2-TZVP (def2-SVP on C and H past 12 atoms), with core potentials beyond Kr, and with diffuse s and p functions for an anion. Differences of its forces gave the harmonic vibrations. Hirshfeld's charges and spins rest on spherical, spin-restricted Hartree–Fock atoms in their ground configurations, with fractional fillings.", "search": "A neutral's shapes, conformers and spins were searched with the learned potential OrbMol-v2, and then with DFT. Each ion was relaxed in its likely spins, first in def2-SVP, from the neutral's structure, from forms that the potential proposed and, with up to 8 atoms, from stretched and bent ones. It's the lowest form that any start reached, even if its bonds changed. Other isomers weren't searched for, and may lie lower.", "energies": "Differences of single points on those structures, with all electrons and scalar relativity (X2C), in x2c-TZVPPall with diffuse s, p and d functions (on H, x2c-TZVPall with a diffuse s). Each electronic state is the lowest found in ωB97X-D3(BJ), and the other methods start from it. Open shells are unrestricted, and so is a singlet where that was found to lower it. The main method is ωB97M-V, whose VV10 term is added after convergence, and B2GP-PLYP is a double hybrid. Each species has the spin that is lowest in ωB97M-V, unless all three other functionals put another lower. PBE0, and r²SCAN more so, tend to spread a hole or an extra electron too widely, which makes such ions too stable. An anion counts only if it holds its electron, in ωB97M-V and at its own structure, since the energy of one that doesn't depends on the basis.", "CCSD(T)": "On BHandHLYP's determinant of the same state, in x2c-QZVPPall with diffuse s to f functions (on H, x2c-TZVPPall with diffuse s and p). The empty orbitals are cut to the natural ones with fillings over about 10⁻⁴, and MP2 adds the rest. The valence is correlated, with the outer core of groups 1 to 12 and the filled d shell of groups 13 and 14. It isn't extrapolated to a complete basis.", "shared_terms": "Every method's value includes the same spin–orbit shift, from two-component X2C with Boettger's screening, in a split-valence basis, with 30% exact and 70% non-collinear Slater exchange, whose spin part is scaled where a transition metal's spin would otherwise change. In tests that scaling itself lowered a state by up to 0.14 eV (2% of an ionisation energy), and which states had it isn't recorded. The shift can also miss much of a degenerate level's lowering, which matters most in small radicals of heavy metals. Adiabatic values and thresholds are for 0 K, with the same unscaled zero-point energies. Vertical ones have none. An affinity is positive where the anion lies below the neutral.", "neutrals_whose_search_was_refined_in_PBE0-D3(BJ)_in_dft": ["WBr", "WCl"]}, "checks_against_measurements": ["On 24 measured vertical ionisation energies of transition metals' compounds (d⁰ and d¹⁰ halides and oxides, metallocenes and two carbonyls), ωB97M-V is off by a mean of 0.22 eV (2.3%), which passes the limit of 5% that was set beforehand, as do its trends. It had no case like this one, so this counts as unchecked.", "On 23 measured adiabatic ionisation energies of transition metals' compounds (small oxides, carbonyls, Cp compounds and three monofluorides), ωB97M-V is off by a mean of 0.22 eV (2.9%), which passes the limit of 5% that was set beforehand, as do its trends. It had no case like this one, so this counts as unchecked.", "On 36 measured adiabatic electron affinities of transition metals' compounds (mostly oxides and carbonyls, with only two halides), ωB97M-V is off by a mean of 0.20 eV (9.8%), which passes the limit of 12% that was set beforehand, as do its trends. It had no case like this one, so this counts as unchecked.", "On 14 measured vertical detachment energies (two thirds of them of metal halides' closed-shell anions), ωB97M-V is off by a mean of 0.13 eV (2.7%), but that is too few to judge. It gave no value for 1 more. Its mean signed error is -2.0%, and its largest is 0.22 eV. Its differences between related molecules are 17% off, and 5 of the 5 that are clearly not zero have the right sign. The other methods' mean errors are PBE0-D3(BJ) 11.1% on 14, r²SCAN-D4 15.0% on 14, B2GP-PLYP-D3(BJ) 5.4% on 14, CCSD(T) 1.2% on 14.", "On 16 measured thresholds of dissociative ionisation (of halomethanes, three hydrides and three carbonyls), ωB97M-V is off by a mean of 0.25 eV (2.1%), which passes the limit of 3% that was set beforehand, as do its trends. It had no case like this one, so this counts as unchecked.", "Vertical affinities and the other thresholds have no check of their own."], "check_of_the_search": "120 of these molecules, of up to 25 atoms, were drawn at random and calculated again from other starts, with twice the search. Of 63 main-group ones, 59 kept their ionisation energies and adiabatic affinity within 0.05 eV (about 0.5% of an ionisation energy), and in 1 a value changed by over 0.2 eV or only one search found the ion. Of 57 with a transition metal, 54 kept their ionisation energies and adiabatic affinity within 0.05 eV (about 0.5% of an ionisation energy), and in none a value changed by over 0.2 eV or only one search found the ion.", "check_in_a_second_code": "Psi4 1.11 repeated ωB97M-V's single points for 56 small molecules drawn at random, from its own first guess and with no search for the electronic state. Of 99 adiabatic ionisation energies and affinities, 88 agree within 0.02 eV (about 0.2% of an ionisation energy, or 1% of an affinity), and 9 differ by over 0.1 eV. In 8 of those Psi4's total energies are the higher, as they would be if it stopped in a higher state. The median difference is 0.3 meV. ", "doubts": ["Some of these results are doubtful; see the notes after them."], "ionisation": {"vertical_ionisation_energy": {"eV": {"ωB97M-V": 8.23, "PBE0-D3(BJ)": 8.18, "r²SCAN-D4": 8.05, "B2GP-PLYP-D3(BJ)": 8.05, "CCSD(T)": 8.11}, "agreement": "They agree on its sign, and span 0.18 eV (2% of ωB97M-V's).", "of_which_eV": {"spin–orbit": -0.02}}, "adiabatic_ionisation_energy": {"eV": {"ωB97M-V": 7.99, "PBE0-D3(BJ)": 7.94, "r²SCAN-D4": 7.83, "B2GP-PLYP-D3(BJ)": 7.83, "CCSD(T)": 7.91}, "agreement": "They agree on its sign, and span 0.16 eV (2% of ωB97M-V's).", "of_which_eV": {"zero-point": 0.01, "spin–orbit": -0.02}}, "the_ion's_relaxation_from_the_neutral's_structure_in_ωB97M-V_eV": -0.25, "the_orbital_that_is_emptied_in_ωB97M-V": {"percent_on": {"W 5d": 69, "Br 4p": 16, "Cl 3p": 13}, "rms_radius_Å": 1.7, "without_that_electron_it_is_a": "quartet"}}, "attachment": {"vertical_electron_affinity": {"eV": {"ωB97M-V": 1.93, "PBE0-D3(BJ)": 1.62, "r²SCAN-D4": 1.49, "B2GP-PLYP-D3(BJ)": 1.81, "CCSD(T)": 1.86}, "agreement": "They agree on its sign, and span 0.44 eV (23% of ωB97M-V's).", "of_which_eV": {"spin–orbit": 0.21}}, "adiabatic_electron_affinity": {"eV": {"ωB97M-V": 1.88, "PBE0-D3(BJ)": 1.94, "r²SCAN-D4": 1.89, "B2GP-PLYP-D3(BJ)": 1.85, "CCSD(T)": 1.97}, "agreement": "They agree on its sign, and span 0.12 eV (6% of ωB97M-V's).", "of_which_eV": {"zero-point": 0.01, "spin–orbit": -0.07}}, "anion's_vertical_detachment_energy": {"eV": {"ωB97M-V": 2.15, "PBE0-D3(BJ)": 2.22, "r²SCAN-D4": 2.17, "B2GP-PLYP-D3(BJ)": 2.11, "CCSD(T)": 2.18}, "agreement": "They agree on its sign, and span 0.11 eV (5% of ωB97M-V's).", "of_which_eV": {"spin–orbit": -0.13}}, "the_ion's_relaxation_from_the_neutral's_structure_in_ωB97M-V_eV": -0.22, "the_extra_electron's_orbital_in_the_relaxed_anion_in_ωB97M-V": {"percent_on": {"W 5d": 78, "Br 4p": 10, "Cl 3p": 9}, "rms_radius_Å": 1.7, "without_that_electron_it_is_a": "quintet"}}, "breaking": {"a_threshold_is": "The least energy that an electron has to bring, for two parts at rest in their lowest forms. An ion can appear later than that, since no barrier or rate of breaking is calculated, and attachment happens only at the molecule's resonances, which aren't calculated either. A negative threshold means that the step gives out energy. To break a bond into neutrals or an ion pair, an electron usually has to excite the molecule first, which can take several eV more than the energy given. Only the breaks that are listed were calculated, and another, such as one within a ligand or the loss of H2 or HX, may need less.", "breaks": [{"parts": [{"species": "WBr", "name": "tungsten monobromide", "spins": {"WBr": "sextet", "WBr⁺": "quintet", "WBr⁻": "quintet"}, "in_ωB97M-V_eV": {"adiabatic ionisation energy": 7.81, "adiabatic electron affinity": 1.74}}, {"species": "Cl", "name": "chlorine atom", "spins": {"Cl": "doublet", "Cl⁺": "triplet", "Cl⁻": "singlet"}, "in_ωB97M-V_eV": {"adiabatic ionisation energy": 12.99, "adiabatic electron affinity": 3.59}}], "thresholds": [{"bond dissociation energy at 0 K": "WClBr → WBr + Cl", "eV": {"ωB97M-V": 4.55, "PBE0-D3(BJ)": 4.49, "r²SCAN-D4": 4.55, "B2GP-PLYP-D3(BJ)": 4.58, "CCSD(T)": 4.48}, "agreement": "They agree on its sign, and span 0.10 eV (2% of ωB97M-V's).", "of_which_eV": {"zero-point": -0.03, "spin–orbit": 0.01}}, {"dissociative ionisation": "e⁻ + WClBr → WBr⁺ + Cl + 2 e⁻", "eV": {"ωB97M-V": 12.36, "PBE0-D3(BJ)": 12.33, "r²SCAN-D4": 12.4, "B2GP-PLYP-D3(BJ)": 12.3, "CCSD(T)": 12.27}, "agreement": "They agree on its sign, and span 0.13 eV (1% of ωB97M-V's).", "of_which_eV": {"zero-point": -0.02, "spin–orbit": -0.14}, "dissociation_energy_of_WClBr⁺_into_these_in_ωB97M-V_eV": 4.37}, {"dissociative ionisation": "e⁻ + WClBr → WBr + Cl⁺ + 2 e⁻", "eV": {"ωB97M-V": 17.54, "PBE0-D3(BJ)": 17.46, "r²SCAN-D4": 17.58, "B2GP-PLYP-D3(BJ)": 17.47, "CCSD(T)": 17.38}, "agreement": "They agree on its sign, and span 0.20 eV (1% of ωB97M-V's).", "of_which_eV": {"zero-point": -0.03, "spin–orbit": 0.04}, "dissociation_energy_of_WClBr⁺_into_these_in_ωB97M-V_eV": 9.55}, {"dissociative attachment": "e⁻ + WClBr → WBr⁻ + Cl", "eV": {"ωB97M-V": 2.81, "PBE0-D3(BJ)": 3.08, "r²SCAN-D4": 3.21, "B2GP-PLYP-D3(BJ)": 2.99, "CCSD(T)": 2.75}, "agreement": "They agree on its sign, and span 0.46 eV (16% of ωB97M-V's).", "of_which_eV": {"zero-point": -0.03, "spin–orbit": -0.25}, "dissociation_energy_of_WClBr⁻_into_these_in_ωB97M-V_eV": 4.69}, {"dissociative attachment": "e⁻ + WClBr → WBr + Cl⁻", "eV": {"ωB97M-V": 0.96, "PBE0-D3(BJ)": 0.97, "r²SCAN-D4": 0.98, "B2GP-PLYP-D3(BJ)": 1.07, "CCSD(T)": 0.95}, "agreement": "They agree on its sign, and span 0.12 eV (13% of ωB97M-V's).", "of_which_eV": {"zero-point": -0.03, "spin–orbit": 0.05}, "dissociation_energy_of_WClBr⁻_into_these_in_ωB97M-V_eV": 2.84}, {"ion pair": "e⁻ + WClBr → WBr⁺ + Cl⁻ + e⁻", "eV": {"ωB97M-V": 8.77, "PBE0-D3(BJ)": 8.81, "r²SCAN-D4": 8.83, "B2GP-PLYP-D3(BJ)": 8.79, "CCSD(T)": 8.74}, "agreement": "They agree on its sign, and span 0.09 eV (1% of ωB97M-V's).", "of_which_eV": {"zero-point": -0.02, "spin–orbit": -0.1}}]}, {"parts": [{"species": "WCl", "name": "tungsten monochloride", "spins": {"WCl": "sextet", "WCl⁺": "quintet", "WCl⁻": "quintet"}, "in_ωB97M-V_eV": {"adiabatic ionisation energy": 7.91, "adiabatic electron affinity": 1.68}}, {"species": "Br", "name": "bromine atom", "spins": {"Br": "doublet", "Br⁺": "triplet", "Br⁻": "singlet"}, "in_ωB97M-V_eV": {"adiabatic ionisation energy": 11.71, "adiabatic electron affinity": 3.23}}], "thresholds": [{"bond dissociation energy at 0 K": "WClBr → WCl + Br", "eV": {"ωB97M-V": 3.85, "PBE0-D3(BJ)": 3.89, "r²SCAN-D4": 3.95, "B2GP-PLYP-D3(BJ)": 4.01, "CCSD(T)": 3.86}, "agreement": "They agree on its sign, and span 0.16 eV (4% of ωB97M-V's).", "of_which_eV": {"zero-point": -0.02, "spin–orbit": -0.1}}, {"dissociative ionisation": "e⁻ + WClBr → WCl⁺ + Br + 2 e⁻", "eV": {"ωB97M-V": 11.76, "PBE0-D3(BJ)": 11.86, "r²SCAN-D4": 11.93, "B2GP-PLYP-D3(BJ)": 11.85, "CCSD(T)": 11.77}, "agreement": "They agree on its sign, and span 0.17 eV (1% of ωB97M-V's).", "of_which_eV": {"zero-point": -0.02, "spin–orbit": -0.21}, "dissociation_energy_of_WClBr⁺_into_these_in_ωB97M-V_eV": 3.77}, {"dissociative ionisation": "e⁻ + WClBr → WCl + Br⁺ + 2 e⁻", "eV": {"ωB97M-V": 15.56, "PBE0-D3(BJ)": 15.64, "r²SCAN-D4": 15.76, "B2GP-PLYP-D3(BJ)": 15.68, "CCSD(T)": 15.54}, "agreement": "They agree on its sign, and span 0.22 eV (1% of ωB97M-V's).", "of_which_eV": {"zero-point": -0.02, "spin–orbit": -0.15}, "dissociation_energy_of_WClBr⁺_into_these_in_ωB97M-V_eV": 7.57}, {"dissociative attachment": "e⁻ + WClBr → WCl⁻ + Br", "eV": {"ωB97M-V": 2.17, "PBE0-D3(BJ)": 2.54, "r²SCAN-D4": 2.67, "B2GP-PLYP-D3(BJ)": 2.46, "CCSD(T)": 2.19}, "agreement": "They agree on its sign, and span 0.50 eV (23% of ωB97M-V's).", "of_which_eV": {"zero-point": -0.03, "spin–orbit": -0.35}, "dissociation_energy_of_WClBr⁻_into_these_in_ωB97M-V_eV": 4.05}, {"dissociative attachment": "e⁻ + WClBr → WCl + Br⁻", "eV": {"ωB97M-V": 0.62, "PBE0-D3(BJ)": 0.63, "r²SCAN-D4": 0.62, "B2GP-PLYP-D3(BJ)": 0.78, "CCSD(T)": 0.6}, "agreement": "They agree on its sign, and span 0.18 eV (29% of ωB97M-V's).", "of_which_eV": {"zero-point": -0.02, "spin–orbit": 0.05}, "dissociation_energy_of_WClBr⁻_into_these_in_ωB97M-V_eV": 2.5}, {"ion pair": "e⁻ + WClBr → WCl⁺ + Br⁻ + e⁻", "eV": {"ωB97M-V": 8.53, "PBE0-D3(BJ)": 8.6, "r²SCAN-D4": 8.61, "B2GP-PLYP-D3(BJ)": 8.62, "CCSD(T)": 8.51}, "agreement": "They agree on its sign, and span 0.11 eV (1% of ωB97M-V's).", "of_which_eV": {"zero-point": -0.02, "spin–orbit": -0.06}}]}], "notes": ["In ωB97M-V the lowest dissociative ionisation here is e⁻ + WClBr → WCl⁺ + Br + 2 e⁻, at 11.76 eV. It's the lowest in the other methods too.", "In ωB97M-V the lowest dissociative attachment here is e⁻ + WClBr → WCl + Br⁻, at 0.62 eV. It's the lowest in the other methods too."]}, "structures": [{"species": "WClBr", "spin": "quintet", "⟨S²⟩_in_ωB97M-V": 6.01, "spins_relaxed": ["singlet", "triplet", "quintet"], "electronic_energies_of_other_low_spins_over_this_one_eV": {"triplet": {"ωB97M-V": 0.11, "PBE0-D3(BJ)": 0.52, "r²SCAN-D4": 0.67, "B2GP-PLYP-D3(BJ)": 0.2}, "singlet": {"ωB97M-V": 0.45, "PBE0-D3(BJ)": 0.77, "r²SCAN-D4": 0.54, "B2GP-PLYP-D3(BJ)": 0.48, "note": "This is a mixture of spins (⟨S²⟩ is 1.00 in ωB97M-V), so the pure singlet's gap may differ much."}}, "starts_relaxed": {"by the learned potential": 30, "by DFT": 15}, "in_ωB97X-D3(BJ)": {"parts": [{"part": "W", "count": 1, "Hirshfeld_charge_e": 0.35, "Hirshfeld_spin": 3.74}, {"part": "Cl", "count": 1, "distances_Å": {"W–Cl": 2.268}, "Hirshfeld_charge_e": -0.18, "Hirshfeld_spin": 0.13}, {"part": "Br", "count": 1, "distances_Å": {"W–Br": 2.408}, "Hirshfeld_charge_e": -0.17, "Hirshfeld_spin": 0.13}], "angles_degrees": {"Br–W–Cl": [140]}, "zero_point_energy_eV": 0.045, "harmonic_wavenumbers_cm⁻¹": "53 273 399", "atoms_Å": "W 0.000 0.000 0.000; Cl 1.884 0.280 1.230; Br -2.317 0.656 -0.022"}}, {"species": "WClBr⁺", "spin": "quartet", "⟨S²⟩_in_ωB97M-V": 3.77, "spins_relaxed": ["doublet", "quartet", "sextet"], "starts_relaxed": {"by the learned potential": 60, "by DFT": 18}, "in_ωB97X-D3(BJ)": {"parts": [{"part": "W", "count": 1, "Hirshfeld_charge_e": 0.76, "Hirshfeld_spin": 2.96}, {"part": "Cl", "count": 1, "distances_Å": {"W–Cl": 2.174}, "Hirshfeld_charge_e": 0.08, "Hirshfeld_spin": 0.03}, {"part": "Br", "count": 1, "distances_Å": {"W–Br": 2.306}, "Hirshfeld_charge_e": 0.16, "Hirshfeld_spin": 0.01}], "angles_degrees": {"Br–W–Cl": [145]}, "zero_point_energy_eV": 0.054, "harmonic_wavenumbers_cm⁻¹": "59 328 477", "atoms_Å": "W 0.000 0.000 0.000; Cl 1.854 0.237 1.110; Br -2.224 0.601 -0.112"}}, {"species": "WClBr⁻", "spin": "sextet", "⟨S²⟩_in_ωB97M-V": 8.76, "spins_relaxed": ["doublet", "quartet", "sextet"], "electronic_energies_of_other_low_spins_over_this_one_eV": {"quartet": {"ωB97M-V": 0.0, "PBE0-D3(BJ)": 0.43, "r²SCAN-D4": 0.52, "B2GP-PLYP-D3(BJ)": 0.09}}, "starts_relaxed": {"by the learned potential": 60, "by DFT": 24}, "in_ωB97X-D3(BJ)": {"parts": [{"part": "W", "count": 1, "Hirshfeld_charge_e": -0.1, "Hirshfeld_spin": 4.64}, {"part": "Cl", "count": 1, "distances_Å": {"W–Cl": 2.416}, "Hirshfeld_charge_e": -0.44, "Hirshfeld_spin": 0.17}, {"part": "Br", "count": 1, "distances_Å": {"W–Br": 2.557}, "Hirshfeld_charge_e": -0.46, "Hirshfeld_spin": 0.18}], "angles_degrees": {"Br–W–Cl": [180]}, "zero_point_energy_eV": 0.037, "harmonic_wavenumbers_cm⁻¹": "47 48 204 298", "atoms_Å": "W 0.000 0.000 0.000; Cl 2.290 -0.143 0.757; Br -2.426 0.135 -0.795"}}], "notes_on_the_results": {"doubts": ["The spin–orbit shift, which is only rough for a transition metal's ions, is 0.35 eV for e⁻ + WClBr → WCl⁻ + Br.", "The triplet of WClBr lies too close to its quintet to be sure of its spin.", "The quartet of WClBr⁻ lies too close to its sextet to be sure of its spin.", "The methods disagree on the spin of WBr⁻: the septet is lower in r²SCAN-D4, by up to 0.07 eV. The relaxed WBr⁻ is taken as the quintet in every method.", "With the spin–orbit shift, which the relaxation lacks, the relaxed WClBr⁻ is 0.06 eV higher than at the neutral's structure, so it may not be the lowest form."]}, "run_times": ["search over shapes, conformers and spins, with the learned potential OrbMol-v2 (3 atoms): 13 s on 4 vCPUs (AMD EPYC).", "ωB97X-D3(BJ) relaxations of a neutral species, with its vibrations, and its single points in four functionals and with spin–orbit coupling, and its ions at that structure, its Hartree–Fock orbitals and its dipole in small fields, in PySCF, 5 runs (1 to 3 atoms): 18 to 1,240 s each on 4 vCPUs (AMD EPYC).", "CCSD(T) in a quadruple-zeta basis, in PySCF, 12 runs (2 to 3 atoms): 83 to 483 s each on 8 vCPUs (AMD EPYC, Intel Xeon).", "search over the ions' shapes, conformers and spins, with the learned potential OrbMol-v2 (3 atoms): 25 s on 4 vCPUs (AMD EPYC).", "ωB97X-D3(BJ) relaxations of a cation, with its vibrations, and its single points in four functionals and with spin–orbit coupling, in PySCF, 5 runs (1 to 3 atoms): 14 to 699 s each on 4 vCPUs (AMD EPYC, Intel Xeon).", "ωB97X-D3(BJ) relaxations of an anion, with its vibrations, and its single points in four functionals and with spin–orbit coupling, in PySCF, 5 runs (1 to 3 atoms): 13 to 1,407 s each on 4 vCPUs (AMD EPYC, Intel Xeon).", "CCSD(T) in a quadruple-zeta basis, in PySCF, 6 runs (1 atoms): 6 to 16 s each on 4 vCPUs (AMD EPYC)."]}